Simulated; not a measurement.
{"material": "amorphous Zr₆₄Ti₃₆ oxide", "nominal_atomic_percent": {"O": 66.67, "Ti": 12.0, "Zr": 21.33}, "how_its_cells_were_made": "The learned potential PET-MAD-S 1.6 cooled 6 melts of about 100 atoms (starting temperature 3500 to 4100 K) at 78 to 250 K/ps, with its pressure corrected to DFT's, to 45% of their starting temperature, and then to 300 K in a few ps. VASP, in r²SCAN+rVV10 without spin, then relaxed each glass's atoms and volume at 0 K. Springs kept the hot anions from pairing. So fast a quench leaves more disorder than a real glass has, and the composition may really crystallise or unmix.", "cell": "Number 3 of 6. One cell's values scatter about the glass's.", "atoms_in_the_cell": {"O": 68, "Ti": 12, "Zr": 22}, "structure": {"method": "A learned potential's quench, last relaxed in r²SCAN+rVV10 by our DFT code.", "cubic_cell_side_angstrom": 10.647, "positions_angstrom": {"O": [[6.05, 1.7, 0.15], [10.26, 8.41, 1.43], [2.25, 3.25, 9.01], [3.49, 5.58, 9.91], [10.13, 6.81, 7.04], [8.81, 4.98, 8.29], [9.1, 6.97, 10.0], [1.59, 5.81, 8.14], [2.69, 5.39, 4.55], [7.96, 6.07, 5.47], [5.11, 9.04, 1.03], [5.75, 4.11, 0.91], [4.92, 2.78, 8.47], [10.29, 2.07, 2.63], [7.2, 4.79, 3.07], [7.56, 7.35, 2.31], [3.77, 6.14, 6.85], [0.99, 6.6, 0.24], [4.84, 6.52, 1.69], [10.58, 4.47, 1.75], [0.7, 2.3, 0.04], [6.6, 7.07, 10.61], [9.25, 1.01, 9.13], [10.59, 10.43, 2.79], [2.17, 7.87, 4.57], [3.53, 0.8, 0.97], [4.66, 0.9, 3.29], [4.87, 3.57, 3.58], [0.54, 0.14, 7.61], [9.86, 8.58, 4.94], [2.37, 5.28, 2.1], [0.15, 1.31, 5.47], [7.48, 2.85, 8.92], [7.12, 2.1, 2.87], [1.12, 10.43, 0.11], [4.79, 9.68, 6.31], [5.08, 3.86, 6.25], [0.49, 8.33, 9.17], [2.31, 8.3, 1.99], [8.75, 9.43, 7.32], [5.98, 5.12, 8.96], [9.54, 3.99, 4.19], [7.41, 7.38, 7.8], [2.87, 8.62, 10.1], [3.29, 3.14, 0.68], [6.88, 9.76, 9.63], [4.42, 8.75, 3.82], [2.75, 0.81, 8.76], [5.67, 1.55, 5.53], [2.87, 0.83, 5.94], [5.29, 6.38, 4.32], [8.16, 0.69, 5.17], [2.35, 8.67, 6.82], [0.09, 6.57, 3.17], [8.21, 5.02, 0.81], [6.84, 9.84, 2.98], [0.6, 5.03, 5.64], [8.32, 10.57, 0.76], [7.07, 8.63, 5.64], [10.25, 2.8, 7.48], [8.78, 2.4, 0.53], [0.04, 4.75, 9.85], [5.01, 8.2, 8.59], [7.6, 3.44, 6.17], [2.02, 2.66, 3.78], [6.99, 0.75, 7.72], [2.17, 10.32, 3.77], [2.67, 3.42, 6.47]], "Ti": [[3.26, 9.62, 5.44], [8.83, 7.93, 6.25], [6.0, 3.44, 9.8], [1.17, 8.48, 0.37], [6.78, 0.79, 4.06], [6.31, 2.44, 7.03], [0.81, 1.17, 3.86], [6.54, 5.71, 1.56], [7.59, 6.23, 9.1], [7.52, 0.86, 9.82], [0.03, 6.45, 8.86], [2.41, 1.69, 10.38]], "Zr": [[6.32, 4.77, 4.89], [8.71, 3.44, 2.35], [4.47, 7.38, 10.26], [0.54, 8.57, 3.43], [9.8, 6.33, 1.28], [3.7, 4.58, 8.0], [9.53, 3.21, 9.39], [3.41, 6.66, 3.2], [6.37, 9.25, 7.6], [3.69, 9.95, 2.26], [3.82, 2.54, 4.99], [4.9, 2.38, 1.81], [1.96, 6.52, 6.2], [0.93, 4.58, 3.62], [1.89, 4.63, 0.21], [7.11, 8.96, 0.95], [1.6, 1.96, 7.34], [1.92, 9.6, 8.49], [6.39, 8.07, 3.95], [10.14, 0.76, 1.0], [9.3, 0.67, 6.93], [9.36, 4.71, 6.18]]}}, "density": {"method": "The volume that VASP's r²SCAN+rVV10 gave after the learned potential's quench.", "known_error": "It was 4% from the measured density (root mean square) in 45 oxide glasses and dense films.", "g_per_cm3": 5.05}, "thermal_conductivity": {"method": "Calculated by the harmonic theory of Allen and Feldman, in r²SCAN+rVV10 without spin, by our plane-wave PAW DFT code. That relaxed the cell's atoms again at its volume, to 0.003 eV/Å, and found its force constants by perturbation theory, at 500 eV and Γ. They were interpolated to 4×4×4 wavevectors, with the long-ranged forces of the Born charges. A mode's diffusivity sums its couplings to the others by the heat flux, and we gave that sum's delta function a Gaussian's standard deviation of 1.2 meV, which is four spacings of the lower half of the modes. The modes have Bose–Einstein statistics, and the structure is frozen at every temperature. Anharmonicity, the long free paths of sound waves, any electrons' heat and a film's interfaces are left out.", "known_error": "It usually reads low, and it failed its check on films. For about 55 bulk oxide glasses at room temperature, it gave a median 0.8 of the measured value, and 0.65 to 1.1 for eight in ten. About a quarter of those were measured as diffusivities, which we multiplied by our own heat capacities. For 19 oxide and nitride films the median was 0.8 too, but that range was 0.5 to 1.6, and it predicted the changes between one laboratory's films no better than assuming none. In–Zn and In–Ga–Zn oxides read 0.45 to 0.75, and no oxide of Hf or Zr could be checked. Other temperatures are nearly unchecked, and the cold values can be much lower still, as Si₃N₄'s was at 100 K.", "at_300_k_w_per_m_k": 1.1, "along_x_y_and_z_at_300_k_w_per_m_k": [1.04, 1.13, 1.12], "by_temperature_w_per_m_k": {"100 K": 0.496, "150 K": 0.725, "200 K": 0.892, "250 K": 1.01, "300 K": 1.1, "400 K": 1.2, "500 K": 1.26, "600 K": 1.3}}, "dielectric_response": {"method": "Perturbation theory in r²SCAN+rVV10 by our DFT code, on a shifted 2×2×2 mesh, with the ions' part from the harmonic modes at Γ. One soft mode can dominate that part in a cell.", "known_error": "These weren't themselves checked against measurements. In 356 oxide cells both constants were a median 2% above those of a method in VASP, whose static constant erred by about 25% against measured oxides. That one was 1.6 to 1.8 times too high for five of nine films with much La or Zr, and only 0.4 to 0.6 of the four highest measured constants, those of Nb₂O₅, SrTa₂O₆, LaLuO₃ and a bismuth borate.", "electronic_dielectric_constant": 5.11, "static_dielectric_constant": 26.8, "mean_born_charges_e": {"O": -2.62, "Ti": 4.96, "Zr": 5.39}}, "notes_on_the_results": {"remarks": ["1 of the 6 melts showed Bragg peaks at first, and ended amorphous only when cooled again, faster."]}, "run_times": ["r²SCAN+rVV10 relaxation, perturbation theory with a field and Allen–Feldman sums in our DFT code (102 atoms): 577 s on 16 vCPUs (AMD EPYC)."]}